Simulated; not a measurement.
{"formula": "FeZnGe", "space_group": "Pmmm", "property": "orbital make-up of the electronic states", "method": {"name": "r²SCAN, with Löwdin's projections of the states", "program": "our DFT code", "known_error": "In our tests on 61 crystals, our DFT code and VASP agreed within 0.05 eV on a centre and 1 point on a share nine times in ten, but another choice of orbitals often changes a share by 10 to 60% of itself, and typically moves a centre by 0.1 eV, or by 0.3 for an early metal's d and 0.7 for a metal's p."}, "notes": ["Our DFT code projects the states on free atoms' orbitals, made orthogonal by Löwdin's method, and our own script averages over energy, so counts and shares are approximate.", "A shell's centre is the mean energy of the middle 80% of its filled states, over all its element's atoms, and its marks are the means around their 10% and 90% points. Its count includes its share of the bonds, so a formally empty shell has one too.", "In our tests against measurement (in arXiv:1505.05245 and arXiv:2007.11150), r²SCAN put the d states of Zn and Cd 1.6 to 3.2 eV too high.", "Energies are from the Fermi level, and states are counted down to −12 eV, or −17 for Zn 3d, Ge 4s and Ge 4p. A shell may have gaps between its marks, so its centre is a mean and needn't be a level. Weight in a distant band can pull a mark far out, and the centre too.", "Densities of states are of both spins, and are converged to about 5%, except beside narrow peaks and in dips. Those at the Fermi level are averaged over about 0.1 eV, so beside a steep edge they take in its tail.", "The rest of the states lies in shells that aren't named, such as most elements' outer s, or in no orbital, as between the atoms. Most metals' empty p shells aren't projected on, so their neighbours' counts and shares take in part of that weight.", "The remaining notes are on the crystal's structure and ground state.", "r²SCAN puts the magnetic metals Cr, Fe and Co too low in energy beside many of their compounds, so one that has been made can seem unstable, most of all where that element is among its competing phases.", "r²SCAN can give a metal moments that are too large, or that the real one lacks, and can choose the wrong order."], "structure": {"cell": {"a": 2.701, "b": 3.964, "c": 4.342}, "sites": [["Fe", "1a", 0, 0, 0], ["Zn", "1d", 0.5, 0, 0.5], ["Ge", "1f", 0.5, 0.5, 0]], "relaxed_in": "r²SCAN", "starting_structure": "a calculated one from the Alexandria database"}, "values": {"filled_shells": {"Fe 3d": {"electrons_per_atom": 7.0, "centre_eV": -2.3, "lower_mark_eV": -4.4, "upper_mark_eV": -0.5}, "Zn 3d": {"electrons_per_atom": 10.0, "centre_eV": -7.06, "lower_mark_eV": -7.4, "upper_mark_eV": -6.6}, "Ge 4s": {"electrons_per_atom": 1.5, "centre_eV": -9.11, "lower_mark_eV": -11.4, "upper_mark_eV": -4.1}, "Ge 4p": {"electrons_per_atom": 3.2, "centre_eV": -3.77, "lower_mark_eV": -7.8, "upper_mark_eV": -0.9}}, "states_at_the_fermi_level_per_eV_per_atom": 0.35, "mean_states_per_eV_per_atom_in_ranges_from_the_fermi_level": {"−1.5 to 0 eV": 0.86, "−0.3 to 0 eV": 0.6, "0 to 0.3 eV": 0.19, "0 to 1.5 eV": 0.35}, "shares_at_the_fermi_level_percent": {"Fe 3d": 77, "Ge 4p": 8, "Zn 3d": 1, "the rest": 14}, "states_at_the_fermi_level_per_eV_per_atom_of_its_element": {"Fe 3d": 0.82, "Zn 3d": 0.009, "Ge 4s": 0.003, "Ge 4p": 0.08}}, "ground_state": {"method": "r²SCAN", "program": "our DFT code", "energy_above_hull_meV_per_atom": 102, "magnetic_order": "antiferromagnetic"}, "notes_on_the_results": {"notes": ["Within 1.5 eV of the Fermi level the density of states, per eV and atom and averaged over about 0.1 eV, is highest (1.20) at −1.10 eV. It stays above half of that from −1.48 to −0.12 eV. Within 1.5 eV of the Fermi level it is lowest (0.11) at +0.30 eV."]}, "run_times": {"this_property": ["Our DFT code, r²SCAN single point with density of states (6 atoms, 9×9×9 k-mesh, 17×17×17 k-mesh for the density of states, spin-polarised): 29 s on 16 vCPUs (AMD EPYC)."]}}